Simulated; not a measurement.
{"material": "amorphous Be₀.₉Ga₀.₁O₁.₀₅ on GaN", "family": "amorphous insulators on GaN and silicon carbide", "design": {"channel": "GaN", "host": "Be", "guest": "Ga", "share": 0.1, "nitrogen": 0}, "what": "one cell of amorphous Be₀.₉Ga₀.₁O₁.₀₅", "formula": "Be68Ga8O80", "method": "Quenched from the melt with the learned potential PET-MAD, which also gave the vibrations, and relaxed with its cell in r²SCAN (our DFT code). The gap with vibrations is from one snapshot, so its difference from the gap at rest is noisy. A gap is at Γ. It passes over one filled level for every 20 anions, and up to as many empty ones that are spread over fewer than ten atoms. The optical permittivity is from r²SCAN in VASP.", "check_against_measurements": {"summary": "Barriers for holes were compared with 18 photoemission values from three groups, mostly of simple oxides on GaN. A change of insulator within one group's values was 0.63 eV off, against 1.03 eV for predicting no change, but among the metal oxides alone it was hardly better than predicting no change. Barriers for electrons failed the same check (1.6 eV off, no better than no change), and oxynitrides, the interface's own dipole and the other properties are unchecked.", "properties": {"barrier for holes": {"bar": "missed, with an error in a change of 0.63 eV, where 0.5 was allowed and predicting no change gives 1.03", "least_change_taken_as_resolved": "0.65 eV"}}, "failed": {"barrier for electrons": "an error in a change of 1.63 eV, against a bar of 0.50 and 1.60 for predicting no change"}}, "known_limit": "Against 12 measured cases on GaN and SiC, ten of this method's conduction edges were within about 0.8 eV, as often high as low. MgO's was about 3 eV too low, and that of an oxide of Al and Ti 1.5 eV too high. So a change in the barrier for electrons between insulators was no better than predicting none.", "caveats": ["By our own rule, a cell is partly crystallised if its cations' strongest Bragg peak is over half a perfect crystal's. Glassy ones have 0.15 to 0.4 of it, and some lie between.", "The hybrid's gaps of these glasses can miss those of real films by about 2 eV either way. Silica's is 9.9 eV against a measured 8.9 (Afanas'ev and Stesmans, 2000), and MgO's barriers on GaN are 2.3 eV for holes and 0.1 for electrons, against a measured 1.2 and 2.8 (Supardan and colleagues, 2019)."], "quench_ps": 14.4, "partly_crystallised": false, "density_g_cm3": 2.774, "optical_permittivity_zz": 2.701, "gap_ev": {"r2scan": 4.622, "hse06": 5.803, "dielectric_dependent_pbe0": 7.778, "dielectric_dependent_pbe0_with_vibrations": 7.619}, "cations": {"Be": {"anions_around": 3.618, "median_bond_angstrom": 1.615}, "Ga": {"anions_around": 4.5, "median_bond_angstrom": 1.879}}, "largest_force_left_ev_angstrom": 0.029, "structure_from_learned_potential": {"lattice_angstrom": [[11.37, 0.0, 0.0], [0.0, 11.37, 0.0], [0.0, 0.0, 11.37]], "sites_fractional": [["O", 0.2445, 0.3049, 0.6407], ["O", 0.9273, 0.9893, 0.7269], ["O", 0.7254, 0.3053, 0.5272], ["O", 0.0667, 0.5582, 0.0972], ["O", 0.2232, 0.4541, 0.992], ["O", 0.6263, 0.9363, 0.5211], ["Be", 0.1902, 0.2132, 0.7343], ["Be", 0.3636, 0.9945, 0.5335], ["Be", 0.9633, 0.0758, 0.6181], ["O", 0.2854, 0.1451, 0.8148], ["O", 0.6062, 0.9766, 0.309], ["O", 0.1017, 0.987, 0.8715], ["Be", 0.8447, 0.1566, 0.2865], ["Be", 0.2368, 0.4066, 0.8664], ["O", 0.338, 0.9432, 0.815], ["O", 0.9841, 0.7764, 0.7925], ["Be", 0.2609, 0.1697, 0.442], ["O", 0.3702, 0.3512, 0.8534], ["O", 0.9783, 0.8919, 0.3285], ["Be", 0.1407, 0.0234, 0.592], ["Be", 0.7424, 0.3686, 0.8576], ["Be", 0.2592, 0.6903, 0.215], ["Be", 0.8412, 0.7359, 0.4622], ["O", 0.1834, 0.6711, 0.5971], ["Be", 0.2874, 0.6123, 0.6797], ["O", 0.776, 0.8834, 0.2035], ["O", 0.2486, 0.4931, 0.7457], ["O", 0.3601, 0.3562, 0.2469], ["Be", 0.5371, 0.8991, 0.4092], ["Be", 0.4993, 0.4943, 0.5968], ["O", 0.9419, 0.1576, 0.8815], ["Be", 0.6855, 0.0289, 0.42], ["Be", 0.3823, 0.3817, 0.9907], ["O", 0.8919, 0.4692, 0.2261], ["Be", 0.5135, 0.082, 0.3389], ["Be", 0.0319, 0.6687, 0.8543], ["Be", 0.6263, 0.1261, 0.8278], ["O", 0.9333, 0.7489, 0.1312], ["O", 0.6323, 0.5193, 0.5776], ["Be", 0.1862, 0.4852, 0.1332], ["O", 0.5585, 0.8188, 0.1297], ["Be", 0.2078, 0.8054, 0.5532], ["O", 0.4464, 0.0536, 0.6296], ["O", 0.4909, 0.0966, 0.8655], ["Be", 0.6434, 0.8906, 0.2082], ["Be", 0.893, 0.4699, 0.9558], ["Be", 0.3966, 0.2097, 0.9006], ["Be", 0.0375, 0.0367, 0.985], ["O", 0.7391, 0.8694, 0.7279], ["O", 0.846, 0.6951, 0.3389], ["O", 0.3627, 0.7156, 0.0189], ["Ga", 0.0428, 0.2661, 0.9539], ["O", 0.7299, 0.0305, 0.8785], ["Be", 0.3998, 0.229, 0.1612], ["Be", 0.4027, 0.0646, 0.7571], ["O", 0.3724, 0.2439, 0.4473], ["Be", 0.8443, 0.2228, 0.4917], ["O", 0.1548, 0.8945, 0.6679], ["O", 0.9858, 0.1324, 0.2842], ["Ga", 0.454, 0.7315, 0.5518], ["Be", 0.866, 0.5557, 0.3352], ["Be", 0.4705, 0.7007, 0.2983], ["Be", 0.15, 0.4041, 0.6925], ["Be", 0.6088, 0.7718, 0.0058], ["Be", 0.4787, 0.7806, 0.7888], ["O", 0.171, 0.2271, 0.3525], ["Be", 0.6311, 0.2707, 0.2212], ["O", 0.6723, 0.0946, 0.6862], ["O", 0.8473, 0.5983, 0.6769], ["Be", 0.3529, 0.3911, 0.7246], ["O", 0.5581, 0.3693, 0.3983], ["O", 0.5495, 0.7683, 0.6751], ["Ga", 0.0398, 0.6174, 0.5553], ["Be", 0.4502, 0.6152, 0.0208], ["Be", 0.6007, 0.4807, 0.3063], ["O", 0.4001, 0.5881, 0.5931], ["Be", 0.6792, 0.434, 0.4796], ["Be", 0.9805, 0.4152, 0.5065], ["Be", 0.4171, 0.821, 0.107], ["Be", 0.6567, 0.8345, 0.6147], ["O", 0.3039, 0.1351, 0.1844], ["Be", 0.2817, 0.7113, 0.9089], ["O", 0.52, 0.7616, 0.4094], ["O", 0.5153, 0.1985, 0.2496], ["O", 0.9154, 0.9905, 0.0185], ["O", 0.7355, 0.8048, 0.9565], ["Be", 0.3002, 0.8941, 0.3357], ["O", 0.9738, 0.5432, 0.8674], ["Ga", 0.6243, 0.494, 0.0472], ["O", 0.9527, 0.2989, 0.4437], ["Be", 0.125, 0.5533, 0.9735], ["O", 0.4102, 0.2553, 0.0301], ["O", 0.9597, 0.7693, 0.5373], ["O", 0.5794, 0.6372, 0.9907], ["O", 0.032, 0.4567, 0.6349], ["Be", 0.0442, 0.6815, 0.1463], ["Be", 0.7284, 0.6068, 0.6058], ["O", 0.9666, 0.5315, 0.4414], ["Be", 0.6812, 0.8892, 0.8645], ["Be", 0.0355, 0.2371, 0.3631], ["O", 0.3808, 0.9469, 0.0516], ["O", 0.4505, 0.4818, 0.0566], ["Ga", 0.1418, 0.1192, 0.2094], ["Ga", 0.8425, 0.8541, 0.0587], ["O", 0.3406, 0.8481, 0.5818], ["O", 0.8351, 0.3818, 0.7597], ["O", 0.6419, 0.4089, 0.1838], ["O", 0.0157, 0.0072, 0.5077], ["Be", 0.8798, 0.7995, 0.2566], ["Be", 0.3974, 0.4933, 0.2053], ["O", 0.0989, 0.1403, 0.0514], ["O", 0.124, 0.3768, 0.1984], ["Be", 0.0479, 0.8954, 0.7644], ["O", 0.4097, 0.9731, 0.395], ["O", 0.5393, 0.8571, 0.8885], ["Be", 0.4441, 0.9604, 0.9241], ["Be", 1.0, 0.4373, 0.1503], ["Be", 0.8478, 0.0695, 0.9326], ["O", 0.3403, 0.7261, 0.7804], ["O", 0.5886, 0.1316, 0.4558], ["O", 0.876, 0.1746, 0.6123], ["Be", 0.0133, 0.0811, 0.7916], ["O", 0.7403, 0.7349, 0.5532], ["Be", 0.2916, 0.8531, 0.7188], ["O", 0.9566, 0.3734, 0.0285], ["Be", 0.7809, 0.398, 0.2523], ["Be", 0.9174, 0.4907, 0.7385], ["Be", 0.3086, 0.0078, 0.1436], ["O", 0.2022, 0.9592, 0.2333], ["Be", 0.9475, 0.0213, 0.3814], ["O", 0.174, 0.8435, 0.4228], ["O", 0.7524, 0.4572, 0.9576], ["Ga", 0.7562, 0.2508, 0.6881], ["Be", 0.232, 0.0238, 0.8452], ["Be", 0.5768, 0.057, 0.5873], ["O", 0.2795, 0.5599, 0.1996], ["O", 0.4981, 0.5689, 0.2732], ["O", 0.1363, 0.7398, 0.2194], ["O", 0.092, 0.123, 0.6853], ["O", 0.7628, 0.2529, 0.2504], ["Ga", 0.8618, 0.7642, 0.6886], ["Be", 0.6128, 0.2609, 0.4635], ["O", 0.7349, 0.4862, 0.3661], ["O", 0.816, 0.084, 0.4003], ["O", 0.2447, 0.0642, 0.5194], ["Be", 0.7779, 0.0042, 0.7377], ["O", 0.3601, 0.7815, 0.2498], ["Be", 0.3618, 0.2991, 0.5666], ["Be", 0.444, 0.3016, 0.346], ["O", 0.1528, 0.672, 0.9122], ["O", 0.131, 0.3179, 0.8238], ["Be", 0.2248, 0.331, 0.2701], ["Be", 0.0338, 0.8729, 0.46], ["O", 0.4521, 0.3739, 0.6322], ["O", 0.6683, 0.2607, 0.8313], ["Be", 0.1133, 0.8549, 0.2862]]}, "structure_after_r2scan": {"lattice_angstrom": [[11.247, -0.026, 0.081], [-0.026, 11.411, -0.044], [0.081, -0.044, 11.432]], "sites_fractional": [["O", 0.2457, 0.3033, 0.642], ["O", 0.9242, 0.9909, 0.7259], ["O", 0.7239, 0.3049, 0.5276], ["O", 0.0696, 0.5578, 0.0971], ["O", 0.2294, 0.4562, 0.9919], ["O", 0.6266, 0.9362, 0.5208], ["Be", 0.1903, 0.2131, 0.7358], ["Be", 0.3624, 0.9951, 0.5335], ["Be", 0.9621, 0.0779, 0.6181], ["O", 0.284, 0.1449, 0.8162], ["O", 0.6065, 0.9765, 0.3091], ["O", 0.098, 0.9877, 0.8714], ["Be", 0.8443, 0.1551, 0.2871], ["Be", 0.2371, 0.4066, 0.8658], ["O", 0.3358, 0.9427, 0.8151], ["O", 0.9828, 0.777, 0.7937], ["Be", 0.2593, 0.1706, 0.4419], ["O", 0.3721, 0.351, 0.8526], ["O", 0.978, 0.8927, 0.3287], ["Be", 0.14, 0.0234, 0.5927], ["Be", 0.7392, 0.3688, 0.8575], ["Be", 0.259, 0.6892, 0.2182], ["Be", 0.8432, 0.7389, 0.4603], ["O", 0.1799, 0.6709, 0.5993], ["Be", 0.2852, 0.6108, 0.6782], ["O", 0.7768, 0.8814, 0.2037], ["O", 0.2491, 0.4919, 0.746], ["O", 0.3613, 0.3563, 0.248], ["Be", 0.5361, 0.899, 0.4093], ["Be", 0.5007, 0.495, 0.5964], ["O", 0.9371, 0.1595, 0.881], ["Be", 0.6852, 0.029, 0.4198], ["Be", 0.3802, 0.3837, 0.9911], ["O", 0.8942, 0.4705, 0.2258], ["Be", 0.5138, 0.0825, 0.3391], ["Be", 0.0284, 0.6683, 0.8558], ["Be", 0.6252, 0.1253, 0.8283], ["O", 0.9346, 0.7494, 0.1278], ["O", 0.6353, 0.52, 0.5779], ["Be", 0.188, 0.4846, 0.1351], ["O", 0.5595, 0.8203, 0.1275], ["Be", 0.206, 0.8038, 0.5536], ["O", 0.4445, 0.054, 0.6308], ["O", 0.4895, 0.0956, 0.8664], ["Be", 0.6433, 0.8908, 0.2079], ["Be", 0.8935, 0.4695, 0.9547], ["Be", 0.3971, 0.2101, 0.9012], ["Be", 0.0371, 0.035, 0.9874], ["O", 0.7373, 0.8701, 0.727], ["O", 0.8492, 0.6946, 0.3384], ["O", 0.3627, 0.714, 0.0174], ["Ga", 0.0417, 0.2638, 0.9544], ["O", 0.7274, 0.0296, 0.8786], ["Be", 0.4012, 0.2284, 0.1599], ["Be", 0.4018, 0.0638, 0.7587], ["O", 0.3728, 0.2436, 0.4471], ["Be", 0.8443, 0.2244, 0.4925], ["O", 0.1531, 0.8956, 0.6679], ["O", 0.9867, 0.1317, 0.2837], ["Ga", 0.4537, 0.7307, 0.5512], ["Be", 0.8689, 0.5552, 0.3366], ["Be", 0.4706, 0.6998, 0.2993], ["Be", 0.1498, 0.4027, 0.6921], ["Be", 0.6108, 0.7706, 0.0055], ["Be", 0.4779, 0.7803, 0.7877], ["O", 0.1717, 0.2287, 0.3524], ["Be", 0.633, 0.2708, 0.2221], ["O", 0.6721, 0.0944, 0.6864], ["O", 0.8576, 0.6006, 0.6672], ["Be", 0.3548, 0.3897, 0.7245], ["O", 0.5581, 0.3686, 0.3987], ["O", 0.5482, 0.7683, 0.6737], ["Ga", 0.0334, 0.6173, 0.5596], ["Be", 0.4509, 0.6144, 0.0208], ["Be", 0.6022, 0.4802, 0.3082], ["O", 0.3997, 0.5871, 0.5915], ["Be", 0.6809, 0.4332, 0.4803], ["Be", 0.9824, 0.4147, 0.5052], ["Be", 0.4175, 0.8201, 0.106], ["Be", 0.6562, 0.8347, 0.6135], ["O", 0.3054, 0.1336, 0.1835], ["Be", 0.2819, 0.7127, 0.9078], ["O", 0.5197, 0.7621, 0.4087], ["O", 0.5163, 0.1979, 0.2493], ["O", 0.912, 0.9937, 0.0203], ["O", 0.7374, 0.8051, 0.9538], ["Be", 0.2998, 0.8931, 0.3384], ["O", 0.9675, 0.5444, 0.8635], ["Ga", 0.625, 0.4933, 0.0506], ["O", 0.9515, 0.3001, 0.4411], ["Be", 0.1346, 0.5573, 0.9777], ["O", 0.4093, 0.2575, 0.0299], ["O", 0.9605, 0.7736, 0.5357], ["O", 0.5825, 0.6365, 0.9933], ["O", 0.0333, 0.4524, 0.6333], ["Be", 0.044, 0.6805, 0.1466], ["Be", 0.7329, 0.6078, 0.6023], ["O", 0.9684, 0.5309, 0.4417], ["Be", 0.6808, 0.8886, 0.8641], ["Be", 0.0352, 0.238, 0.3609], ["O", 0.38, 0.9447, 0.0514], ["O", 0.4518, 0.4817, 0.0581], ["Ga", 0.142, 0.1181, 0.2079], ["Ga", 0.843, 0.8542, 0.0575], ["O", 0.3398, 0.8474, 0.5816], ["O", 0.8285, 0.3858, 0.756], ["O", 0.6439, 0.408, 0.1856], ["O", 0.0149, 0.0085, 0.5076], ["Be", 0.88, 0.7985, 0.255], ["Be", 0.399, 0.4929, 0.207], ["O", 0.0986, 0.1395, 0.0508], ["O", 0.1254, 0.3754, 0.1966], ["Be", 0.0467, 0.8956, 0.765], ["O", 0.4088, 0.9729, 0.3959], ["O", 0.5385, 0.856, 0.8872], ["Be", 0.4433, 0.9589, 0.9242], ["Be", 0.0011, 0.4363, 0.1484], ["Be", 0.8444, 0.0703, 0.9341], ["O", 0.3389, 0.7269, 0.7796], ["O", 0.5877, 0.1315, 0.4564], ["O", 0.8775, 0.1783, 0.6118], ["Be", 0.0097, 0.0819, 0.7922], ["O", 0.7413, 0.7355, 0.5522], ["Be", 0.2903, 0.853, 0.7178], ["O", 0.9579, 0.3748, 0.0272], ["Be", 0.7834, 0.3979, 0.2528], ["Be", 0.9162, 0.4908, 0.737], ["Be", 0.3093, 0.006, 0.1448], ["O", 0.2018, 0.9583, 0.2338], ["Be", 0.9474, 0.0214, 0.3822], ["O", 0.1752, 0.8436, 0.4236], ["O", 0.7524, 0.4547, 0.9591], ["Ga", 0.7542, 0.2514, 0.6882], ["Be", 0.2297, 0.024, 0.8451], ["Be", 0.5767, 0.0565, 0.5883], ["O", 0.2802, 0.5595, 0.202], ["O", 0.5003, 0.5687, 0.2742], ["O", 0.135, 0.7379, 0.2221], ["O", 0.0915, 0.123, 0.687], ["O", 0.7653, 0.2525, 0.25], ["Ga", 0.8633, 0.7686, 0.6866], ["Be", 0.6102, 0.2609, 0.4654], ["O", 0.7366, 0.4855, 0.3672], ["O", 0.8158, 0.0843, 0.4011], ["O", 0.2436, 0.0653, 0.5183], ["Be", 0.7757, 0.0045, 0.7379], ["O", 0.361, 0.7801, 0.2499], ["Be", 0.3639, 0.2974, 0.5669], ["Be", 0.4442, 0.3015, 0.3455], ["O", 0.151, 0.6739, 0.9136], ["O", 0.1308, 0.3181, 0.8254], ["Be", 0.2249, 0.3312, 0.2704], ["Be", 0.0344, 0.8743, 0.4597], ["O", 0.4549, 0.3736, 0.6309], ["O", 0.6663, 0.2593, 0.8332], ["Be", 0.1128, 0.8548, 0.2857]]}, "run_times": ["r²SCAN and HSE06 on the channel's crystal in our DFT code (4 atoms): 11 s on 16 vCPUs (Intel Xeon).", "melt, quench and vibrations of the glass with PET-MAD, 6 runs (156 atoms): 3,368 to 5,011 s each on 4 vCPUs (AMD EPYC).", "r²SCAN relaxation of the glass in our DFT code, 6 runs (156 atoms): 132 to 543 s each on 16 vCPUs (AMD EPYC, Intel Xeon).", "levels of the glass in our DFT code, once with HSE06 and twice with dielectric-dependent PBE0, 6 runs (156 atoms): 239 to 537 s each on 16 vCPUs (AMD EPYC, Intel Xeon).", "melt and quench of the insulator on the channel with PET-MAD, 10 runs (333 atoms): 905 to 2,586 s each on 16 vCPUs (AMD EPYC, Intel Xeon).", "r²SCAN relaxation of the stack in our DFT code, 10 runs (423 atoms): 280 to 641 s each on 16 vCPUs (AMD EPYC, Intel Xeon)."]}